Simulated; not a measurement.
{"material": "amorphous Si₃N₄ on InGaAs₂", "family": "amorphous insulators on silicon, germanium and other cubic channels", "design": {"channel": "InGaAs2", "host": "Si", "guest": "Si", "share": 0.4, "nitrogen": 1}, "what": "one periodic stack of amorphous Si₃N₄ and InGaAs₂(001), with two interfaces", "formula": "Ga24In24As40N116Si81", "method": "A stack is periodic, with two abrupt interfaces on InGaAs₂(001), and has no native oxide, interlayer, hydrogen or fixed charge. Both of the channel's faces end in Ga and In. The insulator has just enough extra anions to take the electrons of the faces' cut bonds. The channel is an unstrained, ordered cell of eight atoms, and not a random alloy. The insulator was melted and quenched between the faces by the learned potential PET-MAD, with every mass set to 25 u, under restraints that keep the channel whole, its back bonds free of anions, the anions apart and the film unpolarised. Then r²SCAN relaxed it for up to about eight steps at one k-point, with the channel's inner planes held, and lined up the two sides by the potentials at their atoms. The insulator's edges are medians over 4 cells of the glass alone, which PET-MAD quenched and r²SCAN relaxed. They are from PBE0 with 1/ε∞ of exact exchange, in one snapshot of PET-MAD's zero-point and 300 K vibrations. The channel's edges are HSE06's at r²SCAN's lattice, with the valence edge raised as spin–orbit coupling raises r²SCAN's. The code is our DFT code, but for the channel's lattice and spin–orbit shift and the glass's ε∞, which are VASP's.", "check_against_measurements": {"summary": "This method failed its check, against internal photoemission from one group on 12 channels and photoemission from seven groups on silicon. Between channels, a change in the insulator's conduction edge over the channel's valence edge was 0.68 eV off (root mean square), where 0.5 was allowed and predicting no change gives 0.70. A change of insulator was 0.69 eV off for electrons, against 0.64, and 0.87 for holes, against 0.92. Without silica, both were about twice as far off as predicting no change. Against internal photoemission, the conduction edges of insulators other than silica lay 0.5 eV too low on silicon, on average, and 0.5 eV too high on germanium. Barriers for holes were 0.7 eV too high on average, and Al₂O₃'s and HfO₂'s on silicon 0.9 to 2.3 eV too high. Nine of the alloy channels weren't compared, SiGe among them. The channel's gap, which the barrier for electrons subtracts, is unchecked, as are the density, the permittivity and the bonds.", "properties": {}}, "caveats": ["The potential feels no long-range field, and it sets where the ions near the interface end up, and so the interface's dipole. Melting eight pairs again in r²SCAN moved their mean barriers by up to 0.7 eV, and the standard errors leave that out.", "A stack has a gap if r²SCAN gives it over 0.3 eV at its one k-point. The others are averaged in, and the mean is unsound if they are the majority.", "By our own rule, a cell is partly crystallised if its cations' strongest Bragg peak is over half a perfect crystal's. Glassy ones have 0.15 to 0.4 of it, and some lie between.", "The hybrid's gaps of these glasses can miss those of real films by about 2 eV either way. Silica's is 9.9 eV against a measured 8.9 (Afanas'ev and Stesmans, 2000)."], "this_stack": {"electron_barrier_ev": null, "hole_barrier_ev": null, "r2scan_gap_at_one_k_point_ev": 0.012}, "mean_of_all_stacks": {"electron_barrier_ev": null, "hole_barrier_ev": null, "percent_with_a_gap": 40.0}, "partly_crystallised": false, "strongest_bragg_peak_of_the_cations": 0.235, "mean_atom_of_the_channel_faces": {"bonds_to_insulator_anions": 1.562, "bonds_to_insulator_cations": 0.25, "bonds_along_the_face": 0.0, "share_with_under_four_bonds": 0.438}, "largest_force_left_ev_angstrom": 0.113, "quench_ps": 13.8, "structure_from_learned_potential": {"lattice_angstrom": [[11.782, 0.0, 0.0], [0.0, 11.782, 0.0], [0.0, 0.0, 33.322]], "sites_fractional": [["Ga", 0.0358, 0.0501, 0.4286], ["In", 0.2596, 0.2545, 0.439], ["Ga", 0.0053, 0.4863, 0.4414], ["In", 0.2125, 0.7699, 0.4509], ["Ga", 0.513, 0.9936, 0.4378], ["In", 0.7555, 0.316, 0.4422], ["Ga", 0.4504, 0.5087, 0.4321], ["In", 0.7077, 0.7153, 0.4329], ["As", 0.1181, 0.3726, 0.3941], ["As", 0.3972, 0.1266, 0.3975], ["As", 0.1088, 0.8827, 0.3944], ["As", 0.3529, 0.6563, 0.3963], ["As", 0.6014, 0.3915, 0.3925], ["As", 0.8707, 0.1453, 0.3995], ["As", 0.6134, 0.8703, 0.3894], ["As", 0.8906, 0.6272, 0.4005], ["Ga", 0.9969, 0.2519, 0.3533], ["In", 0.2567, 0.0034, 0.3537], ["Ga", 0.9964, 0.7513, 0.3529], ["In", 0.248, 0.5024, 0.3531], ["Ga", 0.5053, 0.2512, 0.352], ["In", 0.7565, 0.0056, 0.3536], ["Ga", 0.4924, 0.7487, 0.3509], ["In", 0.7551, 0.5039, 0.353], ["As", 0.1151, 0.125, 0.3094], ["As", 0.385, 0.375, 0.3094], ["As", 0.1151, 0.625, 0.3094], ["As", 0.385, 0.875, 0.3094], ["As", 0.6151, 0.125, 0.3094], ["As", 0.885, 0.375, 0.3094], ["As", 0.6151, 0.625, 0.3094], ["As", 0.885, 0.875, 0.3094], ["Ga", 0.0, 0.0, 0.2652], ["In", 0.25, 0.25, 0.2652], ["Ga", 0.0, 0.5, 0.2652], ["In", 0.25, 0.75, 0.2652], ["Ga", 0.5, 0.0, 0.2652], ["In", 0.75, 0.25, 0.2652], ["Ga", 0.5, 0.5, 0.2652], ["In", 0.75, 0.75, 0.2652], ["As", 0.1151, 0.375, 0.221], ["As", 0.385, 0.125, 0.221], ["As", 0.1151, 0.875, 0.221], ["As", 0.385, 0.625, 0.221], ["As", 0.6151, 0.375, 0.221], ["As", 0.885, 0.125, 0.221], ["As", 0.6151, 0.875, 0.221], ["As", 0.885, 0.625, 0.221], ["Ga", 0.0, 0.25, 0.1768], ["In", 0.25, 0.0, 0.1768], ["Ga", 0.0, 0.75, 0.1768], ["In", 0.25, 0.5, 0.1768], ["Ga", 0.5, 0.25, 0.1768], ["In", 0.75, 0.0, 0.1768], ["Ga", 0.5, 0.75, 0.1768], ["In", 0.75, 0.5, 0.1768], ["As", 0.1151, 0.125, 0.1326], ["As", 0.385, 0.375, 0.1326], ["As", 0.1151, 0.625, 0.1326], ["As", 0.385, 0.875, 0.1326], ["As", 0.6151, 0.125, 0.1326], ["As", 0.885, 0.375, 0.1326], ["As", 0.6151, 0.625, 0.1326], ["As", 0.885, 0.875, 0.1326], ["Ga", 0.0109, 0.9922, 0.0911], ["In", 0.2577, 0.2463, 0.0866], ["Ga", 0.0018, 0.4994, 0.0866], ["In", 0.2534, 0.7447, 0.0861], ["Ga", 0.5021, 0.9941, 0.0887], ["In", 0.7442, 0.2615, 0.0895], ["Ga", 0.5062, 0.4887, 0.0858], ["In", 0.7607, 0.7363, 0.0878], ["As", 0.1198, 0.3726, 0.0393], ["As", 0.3947, 0.1185, 0.0419], ["As", 0.1298, 0.8845, 0.0428], ["As", 0.3831, 0.6119, 0.0383], ["As", 0.6397, 0.3942, 0.0383], ["As", 0.8941, 0.1273, 0.0555], ["As", 0.6211, 0.8654, 0.048], ["As", 0.9127, 0.6392, 0.0405], ["Ga", 0.0365, 0.1954, 0.0107], ["In", 0.2565, 0.0078, 0.9917], ["Ga", 0.9881, 0.8222, 0.9937], ["In", 0.2253, 0.518, 0.9897], ["Ga", 0.5672, 0.2139, 0.0167], ["In", 0.7696, 0.9953, 0.0128], ["Ga", 0.5394, 0.7185, 0.0039], ["In", 0.8111, 0.5584, 0.9777], ["Si", 0.4576, 0.189, 0.5495], ["Si", 0.2729, 0.0312, 0.5746], ["N", 0.0195, 0.6966, 0.8767], ["Si", 0.9824, 0.7842, 0.7023], ["Si", 0.2727, 0.589, 0.6959], ["Si", 0.5518, 0.1974, 0.8016], ["Si", 0.2294, 0.4863, 0.8903], ["N", 0.7638, 0.8199, 0.6268], ["N", 0.7798, 0.5894, 0.7526], ["Si", 0.3623, 0.3824, 0.5072], ["Si", 0.2796, 0.2735, 0.6957], ["N", 0.4536, 0.4898, 0.5236], ["N", 0.0601, 0.506, 0.4962], ["N", 0.6038, 0.1879, 0.5593], ["Si", 0.6999, 0.9449, 0.6476], ["Si", 0.8601, 0.6296, 0.7948], ["N", 0.5013, 0.0155, 0.941], ["N", 0.1924, 0.5086, 0.7349], ["N", 0.8887, 0.8975, 0.8897], ["Si", 0.1623, 0.2804, 0.5578], ["Si", 0.6093, 0.6891, 0.9322], ["N", 0.8846, 0.2098, 0.7495], ["Si", 0.1024, 0.8707, 0.6145], ["N", 0.6619, 0.3914, 0.5733], ["Si", 0.8121, 0.0891, 0.5103], ["Si", 0.6245, 0.0805, 0.9434], ["N", 0.621, 0.693, 0.701], ["N", 0.7046, 0.7533, 0.8977], ["Si", 0.6843, 0.6406, 0.8658], ["Si", 0.7006, 0.2324, 0.8755], ["N", 0.8219, 0.5917, 0.5923], ["N", 0.6353, 0.36, 0.49], ["N", 0.5006, 0.3167, 0.7748], ["N", 0.3978, 0.1164, 0.587], ["N", 0.1917, 0.13, 0.5469], ["Si", 0.4891, 0.1118, 0.6304], ["N", 0.6957, 0.9315, 0.8382], ["Si", 0.1069, 0.243, 0.6533], ["Si", 0.1435, 0.9616, 0.7465], ["Si", 0.6956, 0.4278, 0.8284], ["N", 0.0119, 0.6232, 0.7897], ["N", 0.0506, 0.2712, 0.5228], ["Si", 0.5382, 0.5715, 0.7095], ["N", 0.2589, 0.8944, 0.7709], ["N", 0.1503, 0.8394, 0.5008], ["Si", 0.5675, 0.8201, 0.7191], ["Si", 0.0953, 0.3782, 0.8467], ["Si", 0.6798, 0.2991, 0.5319], ["N", 0.4483, 0.3709, 0.9043], ["Si", 0.24, 0.9596, 0.8972], ["Si", 0.2223, 0.791, 0.5405], ["N", 0.6683, 0.8018, 0.4879], ["N", 0.7917, 0.2461, 0.6125], ["N", 0.616, 0.4458, 0.7029], ["N", 0.2598, 0.6409, 0.5259], ["N", 0.73, 0.3726, 0.7802], ["Si", 0.936, 0.1888, 0.8643], ["N", 0.4256, 0.8273, 0.7052], ["Si", 0.2625, 0.2095, 0.8751], ["Si", 0.4611, 0.8506, 0.5656], ["Si", 0.587, 0.4909, 0.5007], ["N", 0.5903, 0.5793, 0.8979], ["N", 0.3517, 0.5566, 0.8737], ["N", 0.7862, 0.0165, 0.5557], ["N", 0.6326, 0.6974, 0.824], ["Si", 0.2262, 0.4089, 0.7709], ["N", 0.8988, 0.3888, 0.4657], ["N", 0.0075, 0.1523, 0.8218], ["Si", 0.0863, 0.135, 0.5078], ["N", 0.8617, 0.9999, 0.783], ["N", 0.4342, 0.2499, 0.7029], ["Si", 0.8874, 0.2645, 0.57], ["N", 0.2068, 0.7081, 0.8239], ["N", 0.2074, 0.3414, 0.8794], ["N", 0.479, 0.7278, 0.536], ["N", 0.2188, 0.1608, 0.6697], ["Si", 0.4431, 0.8939, 0.942], ["N", 0.1303, 0.3137, 0.607], ["Si", 0.8721, 0.9998, 0.9276], ["N", 0.0073, 0.6387, 0.7075], ["Si", 0.4022, 0.23, 0.7545], ["Si", 0.0837, 0.0739, 0.9267], ["N", 0.3456, 0.409, 0.4568], ["N", 0.4362, 0.114, 0.7871], ["N", 0.4214, 0.5914, 0.6772], ["N", 0.6669, 0.5816, 0.5292], ["N", 0.7448, 0.3715, 0.8733], ["N", 0.169, 0.3579, 0.6776], ["N", 0.6601, 0.6431, 0.9762], ["N", 0.2238, 0.7072, 0.7215], ["Si", 0.9728, 0.3914, 0.5098], ["Si", 0.6268, 0.9376, 0.4954], ["N", 0.5144, 0.5728, 0.7601], ["N", 0.7275, 0.9983, 0.9206], ["N", 0.8327, 0.7749, 0.7976], ["N", 0.8124, 0.6218, 0.6712], ["N", 0.0119, 0.8327, 0.6547], ["N", 0.0938, 0.0942, 0.7577], ["Si", 0.2927, 0.8265, 0.8152], ["N", 0.8404, 0.8102, 0.7176], ["Si", 0.9557, 0.1092, 0.7762], ["Si", 0.8809, 0.1445, 0.6335], ["N", 0.9528, 0.1214, 0.9107], ["N", 0.1721, 0.7645, 0.5899], ["N", 0.9601, 0.0534, 0.5123], ["Si", 0.0266, 0.6121, 0.9218], ["N", 0.4955, 0.7645, 0.9484], ["N", 0.555, 0.2484, 0.6402], ["N", 0.1183, 0.3416, 0.7972], ["Si", 0.9252, 0.5357, 0.6826], ["N", 0.867, 0.42, 0.7082], ["N", 0.1035, 0.5458, 0.5792], ["N", 0.6105, 0.0292, 0.6178], ["N", 0.9796, 0.9076, 0.5875], ["N", 0.1278, 0.5162, 0.852], ["N", 0.5632, 0.9463, 0.5432], ["Si", 0.1306, 0.4444, 0.6379], ["N", 0.6719, 0.1307, 0.7836], ["N", 0.0281, 0.8678, 0.7431], ["Si", 0.0829, 0.6449, 0.8358], ["Si", 0.4695, 0.6511, 0.6284], ["Si", 0.8727, 0.2753, 0.704], ["N", 0.1378, 0.1271, 0.4602], ["N", 0.115, 0.1123, 0.9743], ["N", 0.964, 0.3394, 0.8648], ["N", 0.5703, 0.5959, 0.463], ["N", 0.6047, 0.9183, 0.6838], ["Si", 0.2932, 0.8337, 0.7251], ["Si", 0.9507, 0.5155, 0.5923], ["Si", 0.7488, 0.6714, 0.6292], ["N", 0.9601, 0.1442, 0.5892], ["N", 0.1592, 0.5428, 0.9315], ["Si", 0.5286, 0.696, 0.7896], ["Si", 0.7446, 0.8888, 0.8871], ["Si", 0.7632, 0.6863, 0.7139], ["N", 0.6672, 0.1254, 0.9891], ["N", 0.3101, 0.9396, 0.8489], ["Si", 0.0029, 0.82, 0.9044], ["N", 0.2147, 0.9398, 0.7007], ["N", 0.3023, 0.9034, 0.9387], ["Si", 0.7433, 0.4535, 0.7363], ["N", 0.4008, 0.7241, 0.8088], ["N", 0.7996, 0.1494, 0.8516], ["N", 0.4046, 0.0233, 0.6576], ["N", 0.6184, 0.2007, 0.9149], ["Si", 0.1316, 0.1921, 0.7973], ["Si", 0.3929, 0.6092, 0.5449], ["N", 0.2696, 0.2833, 0.7473], ["N", 0.1978, 0.9841, 0.6174], ["Si", 0.4854, 0.4889, 0.8811], ["N", 0.6132, 0.6133, 0.6142], ["Si", 0.3563, 0.077, 0.8303], ["N", 0.5557, 0.4749, 0.8321], ["N", 0.0021, 0.7344, 0.9479], ["N", 0.9865, 0.4798, 0.6405], ["N", 0.9052, 0.9487, 0.9736], ["N", 0.0991, 0.9293, 0.9063], ["Si", 0.655, 0.2779, 0.6055], ["Si", 0.7558, 0.0495, 0.8166], ["Si", 0.6901, 0.5374, 0.577], ["N", 0.9639, 0.2162, 0.6679], ["Si", 0.693, 0.817, 0.8068], ["N", 0.3321, 0.4808, 0.7977], ["Si", 0.319, 0.6101, 0.8268], ["N", 0.3267, 0.9028, 0.5529], ["Si", 0.892, 0.8684, 0.7639], ["Si", 0.6503, 0.0372, 0.5693], ["N", 0.3622, 0.6083, 0.595], ["Si", 0.7428, 0.234, 0.7591], ["N", 0.2048, 0.1042, 0.9016], ["Si", 0.8952, 0.8865, 0.6297], ["N", 0.4066, 0.2455, 0.5101], ["N", 0.7094, 0.0464, 0.4786], ["Si", 0.4701, 0.8946, 0.6617], ["N", 0.8318, 0.0125, 0.6469], ["Si", 0.1633, 0.5247, 0.5312], ["Si", 0.2566, 0.0247, 0.6632], ["N", 0.9188, 0.4056, 0.5594], ["Si", 0.2125, 0.6304, 0.6045], ["N", 0.4693, 0.8067, 0.6191], ["N", 0.7112, 0.2467, 0.7078], ["Si", 0.9334, 0.0216, 0.5628], ["N", 0.5932, 0.8202, 0.7681], ["N", 0.8, 0.55, 0.839], ["N", 0.8079, 0.232, 0.5261], ["N", 0.9063, 0.5222, 0.9214], ["Si", 0.4751, 0.4544, 0.7903], ["Si", 0.1058, 0.6234, 0.7454], ["N", 0.2421, 0.1622, 0.825], ["N", 0.3993, 0.1573, 0.8717], ["Si", 0.5954, 0.6934, 0.5075], ["Si", 0.4993, 0.2481, 0.8892], ["Si", 0.869, 0.4428, 0.8811], ["Si", 0.576, 0.3017, 0.691], ["N", 0.2022, 0.5689, 0.6504], ["N", 0.5865, 0.248, 0.8453], ["N", 0.2413, 0.3957, 0.5367]]}, "structure_after_r2scan": {"lattice_angstrom": [[11.782, 0.0, 0.0], [0.0, 11.782, 0.0], [0.0, 0.0, 33.322]], "sites_fractional": [["Ga", 0.0333, 0.0488, 0.43], ["In", 0.2545, 0.2491, 0.442], ["Ga", 0.9998, 0.4809, 0.4456], ["In", 0.208, 0.7718, 0.453], ["Ga", 0.5053, 0.9878, 0.4397], ["In", 0.7506, 0.3093, 0.4456], ["Ga", 0.4459, 0.5022, 0.4354], ["In", 0.7035, 0.709, 0.4364], ["As", 0.1138, 0.3706, 0.3963], ["As", 0.3948, 0.1243, 0.3986], ["As", 0.1059, 0.8813, 0.3953], ["As", 0.3505, 0.6518, 0.3987], ["As", 0.5991, 0.387, 0.3946], ["As", 0.8682, 0.1436, 0.4007], ["As", 0.6125, 0.8651, 0.391], ["As", 0.8884, 0.6242, 0.403], ["Ga", 0.9953, 0.2501, 0.3539], ["In", 0.255, 0.002, 0.3542], ["Ga", 0.9937, 0.7481, 0.3536], ["In", 0.2457, 0.4993, 0.3543], ["Ga", 0.5028, 0.2494, 0.3526], ["In", 0.7535, 0.0025, 0.3547], ["Ga", 0.4898, 0.7458, 0.352], ["In", 0.7526, 0.5014, 0.3545], ["As", 0.1151, 0.125, 0.3094], ["As", 0.385, 0.375, 0.3094], ["As", 0.1151, 0.625, 0.3094], ["As", 0.385, 0.875, 0.3094], ["As", 0.6151, 0.125, 0.3094], ["As", 0.885, 0.375, 0.3094], ["As", 0.6151, 0.625, 0.3094], ["As", 0.885, 0.875, 0.3094], ["Ga", 0.0, 0.0, 0.2652], ["In", 0.25, 0.25, 0.2652], ["Ga", 0.0, 0.5, 0.2652], ["In", 0.25, 0.75, 0.2652], ["Ga", 0.5, 0.0, 0.2652], ["In", 0.75, 0.25, 0.2652], ["Ga", 0.5, 0.5, 0.2652], ["In", 0.75, 0.75, 0.2652], ["As", 0.1151, 0.375, 0.221], ["As", 0.385, 0.125, 0.221], ["As", 0.1151, 0.875, 0.221], ["As", 0.385, 0.625, 0.221], ["As", 0.6151, 0.375, 0.221], ["As", 0.885, 0.125, 0.221], ["As", 0.6151, 0.875, 0.221], ["As", 0.885, 0.625, 0.221], ["Ga", 0.0, 0.25, 0.1768], ["In", 0.25, 0.0, 0.1768], ["Ga", 0.0, 0.75, 0.1768], ["In", 0.25, 0.5, 0.1768], ["Ga", 0.5, 0.25, 0.1768], ["In", 0.75, 0.0, 0.1768], ["Ga", 0.5, 0.75, 0.1768], ["In", 0.75, 0.5, 0.1768], ["As", 0.1151, 0.125, 0.1326], ["As", 0.385, 0.375, 0.1326], ["As", 0.1151, 0.625, 0.1326], ["As", 0.385, 0.875, 0.1326], ["As", 0.6151, 0.125, 0.1326], ["As", 0.885, 0.375, 0.1326], ["As", 0.6151, 0.625, 0.1326], ["As", 0.885, 0.875, 0.1326], ["Ga", 0.014, 0.9897, 0.0914], ["In", 0.2561, 0.247, 0.0873], ["Ga", 0.0027, 0.498, 0.0875], ["In", 0.2545, 0.7437, 0.0869], ["Ga", 0.5008, 0.9961, 0.0892], ["In", 0.7424, 0.2632, 0.09], ["Ga", 0.5067, 0.4888, 0.0863], ["In", 0.7609, 0.7357, 0.0888], ["As", 0.1172, 0.3719, 0.0405], ["As", 0.394, 0.1216, 0.0428], ["As", 0.1327, 0.8831, 0.0435], ["As", 0.3842, 0.6111, 0.0404], ["As", 0.641, 0.3965, 0.0383], ["As", 0.8946, 0.1281, 0.0584], ["As", 0.619, 0.865, 0.0498], ["As", 0.9131, 0.6383, 0.0424], ["Ga", 0.0338, 0.195, 0.0128], ["In", 0.2596, 0.0095, 0.9931], ["Ga", 0.988, 0.8158, 0.9962], ["In", 0.2258, 0.5183, 0.9925], ["Ga", 0.5689, 0.215, 0.018], ["In", 0.7727, 0.9916, 0.0167], ["Ga", 0.5403, 0.7161, 0.0067], ["In", 0.8113, 0.5569, 0.9791], ["Si", 0.4547, 0.173, 0.5521], ["Si", 0.2686, 0.0192, 0.5771], ["N", 0.0164, 0.6878, 0.8798], ["Si", 0.9778, 0.7717, 0.7056], ["Si", 0.2706, 0.5771, 0.6984], ["Si", 0.5479, 0.1866, 0.8045], ["Si", 0.224, 0.477, 0.8937], ["N", 0.7607, 0.8073, 0.6314], ["N", 0.7756, 0.5767, 0.7565], ["Si", 0.3592, 0.3715, 0.511], ["Si", 0.2717, 0.2613, 0.6993], ["N", 0.4505, 0.4769, 0.5285], ["N", 0.0562, 0.4955, 0.5007], ["N", 0.6003, 0.1763, 0.5632], ["Si", 0.6958, 0.9331, 0.6504], ["Si", 0.8573, 0.6181, 0.7973], ["N", 0.4975, 0.0086, 0.9539], ["N", 0.1912, 0.4958, 0.7385], ["N", 0.8846, 0.8876, 0.8941], ["Si", 0.1584, 0.2687, 0.5609], ["Si", 0.6075, 0.679, 0.9348], ["N", 0.8805, 0.197, 0.7529], ["Si", 0.0984, 0.8585, 0.6177], ["N", 0.6588, 0.3796, 0.577], ["Si", 0.808, 0.078, 0.5132], ["Si", 0.6226, 0.0712, 0.9481], ["N", 0.6172, 0.6818, 0.7059], ["N", 0.7038, 0.7405, 0.901], ["Si", 0.6815, 0.6276, 0.8685], ["Si", 0.6967, 0.221, 0.8783], ["N", 0.8185, 0.5793, 0.5961], ["N", 0.6313, 0.35, 0.4934], ["N", 0.4951, 0.3059, 0.7788], ["N", 0.3931, 0.1036, 0.5902], ["N", 0.1863, 0.1185, 0.5503], ["Si", 0.4852, 0.0989, 0.6329], ["N", 0.6917, 0.9202, 0.8421], ["Si", 0.1029, 0.2309, 0.656], ["Si", 0.1394, 0.9488, 0.7489], ["Si", 0.6914, 0.415, 0.8315], ["N", 0.0095, 0.6122, 0.7929], ["N", 0.0447, 0.2596, 0.5268], ["Si", 0.5345, 0.5608, 0.713], ["N", 0.254, 0.8815, 0.7742], ["N", 0.1431, 0.8247, 0.505], ["Si", 0.5642, 0.8101, 0.7224], ["Si", 0.0901, 0.3676, 0.8503], ["Si", 0.6759, 0.2883, 0.535], ["N", 0.4492, 0.3591, 0.9092], ["Si", 0.2346, 0.9501, 0.8998], ["Si", 0.2187, 0.7772, 0.544], ["N", 0.6624, 0.7929, 0.4915], ["N", 0.7877, 0.2338, 0.6165], ["N", 0.6115, 0.4345, 0.707], ["N", 0.2557, 0.6282, 0.5318], ["N", 0.7263, 0.3604, 0.784], ["Si", 0.9321, 0.1785, 0.8669], ["N", 0.4226, 0.8177, 0.709], ["Si", 0.2567, 0.1994, 0.8783], ["Si", 0.4566, 0.8394, 0.5682], ["Si", 0.582, 0.4805, 0.5041], ["N", 0.5874, 0.5676, 0.9018], ["N", 0.3485, 0.5443, 0.8777], ["N", 0.7826, 0.0047, 0.5587], ["N", 0.6273, 0.6869, 0.8279], ["Si", 0.2224, 0.3969, 0.7742], ["N", 0.8931, 0.3829, 0.4696], ["N", 0.005, 0.1423, 0.8251], ["Si", 0.082, 0.1248, 0.5107], ["N", 0.86, 0.9872, 0.7878], ["N", 0.4274, 0.2459, 0.7065], ["Si", 0.8845, 0.2519, 0.573], ["N", 0.2046, 0.6968, 0.8294], ["N", 0.2023, 0.3315, 0.8838], ["N", 0.4758, 0.7155, 0.5403], ["N", 0.2123, 0.1476, 0.6743], ["Si", 0.4412, 0.8871, 0.9453], ["N", 0.1288, 0.3014, 0.6104], ["Si", 0.8677, 0.9912, 0.9307], ["N", 0.0015, 0.6258, 0.7111], ["Si", 0.3983, 0.2201, 0.7572], ["Si", 0.0782, 0.0647, 0.9307], ["N", 0.3427, 0.4009, 0.4609], ["N", 0.4312, 0.1046, 0.7908], ["N", 0.4181, 0.5815, 0.6814], ["N", 0.6619, 0.5715, 0.5331], ["N", 0.7404, 0.3599, 0.877], ["N", 0.1636, 0.3465, 0.6812], ["N", 0.6581, 0.6373, 0.9799], ["N", 0.2214, 0.6938, 0.7255], ["Si", 0.9682, 0.3809, 0.5133], ["Si", 0.6168, 0.9288, 0.4967], ["N", 0.5106, 0.5615, 0.7641], ["N", 0.7218, 0.9829, 0.926], ["N", 0.8296, 0.7633, 0.802], ["N", 0.8075, 0.609, 0.6749], ["N", 0.008, 0.8224, 0.6587], ["N", 0.0906, 0.0803, 0.7618], ["Si", 0.2887, 0.8143, 0.8181], ["N", 0.8366, 0.7966, 0.7223], ["Si", 0.9527, 0.0971, 0.7795], ["Si", 0.8768, 0.1322, 0.6365], ["N", 0.9476, 0.1124, 0.9146], ["N", 0.1685, 0.7517, 0.5939], ["N", 0.9563, 0.0428, 0.5153], ["Si", 0.0232, 0.6019, 0.924], ["N", 0.4961, 0.759, 0.9511], ["N", 0.5522, 0.235, 0.6439], ["N", 0.1142, 0.3323, 0.8012], ["Si", 0.9205, 0.5229, 0.6854], ["N", 0.8643, 0.4077, 0.7121], ["N", 0.1004, 0.5312, 0.5837], ["N", 0.6064, 0.016, 0.6206], ["N", 0.9759, 0.8963, 0.5912], ["N", 0.1204, 0.506, 0.8569], ["N", 0.5563, 0.9369, 0.5459], ["Si", 0.1264, 0.4332, 0.6404], ["N", 0.6686, 0.1193, 0.7876], ["N", 0.0242, 0.8551, 0.7469], ["Si", 0.0791, 0.6342, 0.8385], ["Si", 0.4675, 0.6406, 0.6315], ["Si", 0.8699, 0.2633, 0.7068], ["N", 0.1348, 0.1208, 0.4634], ["N", 0.1115, 0.1048, 0.9785], ["N", 0.9595, 0.328, 0.869], ["N", 0.5645, 0.5868, 0.4673], ["N", 0.6019, 0.9079, 0.6874], ["Si", 0.2891, 0.8213, 0.7277], ["Si", 0.9469, 0.5031, 0.5954], ["Si", 0.7458, 0.659, 0.6323], ["N", 0.956, 0.1313, 0.5928], ["N", 0.1559, 0.5357, 0.9352], ["Si", 0.5246, 0.6856, 0.7927], ["Si", 0.7411, 0.877, 0.8901], ["Si", 0.7592, 0.6732, 0.7172], ["N", 0.6704, 0.1211, 0.9931], ["N", 0.305, 0.9286, 0.8523], ["Si", 0.9988, 0.8096, 0.9073], ["N", 0.2122, 0.9283, 0.704], ["N", 0.3011, 0.8991, 0.9417], ["Si", 0.7395, 0.4404, 0.7393], ["N", 0.3978, 0.713, 0.8131], ["N", 0.7954, 0.1363, 0.8558], ["N", 0.4013, 0.0133, 0.6617], ["N", 0.614, 0.1869, 0.9183], ["Si", 0.1297, 0.1832, 0.799], ["Si", 0.3906, 0.5966, 0.549], ["N", 0.2619, 0.2663, 0.7521], ["N", 0.1939, 0.9723, 0.6206], ["Si", 0.4823, 0.4772, 0.8844], ["N", 0.6108, 0.6012, 0.6183], ["Si", 0.3508, 0.0666, 0.833], ["N", 0.5512, 0.462, 0.8362], ["N", 0.996, 0.7239, 0.9512], ["N", 0.982, 0.4675, 0.6438], ["N", 0.9055, 0.9447, 0.9776], ["N", 0.0953, 0.9188, 0.9121], ["Si", 0.6513, 0.2648, 0.6084], ["Si", 0.7524, 0.0377, 0.8199], ["Si", 0.6866, 0.5253, 0.5802], ["N", 0.9604, 0.2027, 0.6715], ["Si", 0.6891, 0.8053, 0.81], ["N", 0.3279, 0.4675, 0.8022], ["Si", 0.316, 0.5981, 0.8303], ["N", 0.3216, 0.8901, 0.5566], ["Si", 0.8884, 0.8561, 0.7673], ["Si", 0.6462, 0.0247, 0.5717], ["N", 0.3605, 0.5954, 0.5994], ["Si", 0.7391, 0.2219, 0.7623], ["N", 0.1992, 0.0947, 0.9058], ["Si", 0.8913, 0.8752, 0.633], ["N", 0.4032, 0.2355, 0.5143], ["N", 0.7022, 0.0384, 0.4828], ["Si", 0.467, 0.8842, 0.6647], ["N", 0.8278, 0.0004, 0.6509], ["Si", 0.1603, 0.5121, 0.5351], ["Si", 0.2529, 0.0132, 0.6657], ["N", 0.9148, 0.3935, 0.5632], ["Si", 0.2107, 0.6172, 0.6073], ["N", 0.4654, 0.7957, 0.6226], ["N", 0.7068, 0.2379, 0.7118], ["Si", 0.9295, 0.0093, 0.5655], ["N", 0.5883, 0.8107, 0.772], ["N", 0.7963, 0.5385, 0.8429], ["N", 0.8036, 0.2202, 0.5297], ["N", 0.9039, 0.5107, 0.9247], ["Si", 0.4714, 0.4439, 0.7936], ["Si", 0.1027, 0.6101, 0.7474], ["N", 0.2362, 0.1518, 0.8292], ["N", 0.3934, 0.1445, 0.8762], ["Si", 0.5908, 0.6828, 0.5106], ["Si", 0.495, 0.2354, 0.8921], ["Si", 0.8642, 0.4331, 0.8835], ["Si", 0.572, 0.2916, 0.6934], ["N", 0.1985, 0.5572, 0.6538], ["N", 0.5811, 0.2351, 0.8489], ["N", 0.2378, 0.3836, 0.5407]]}, "definitions": "The barrier for holes is the channel's valence edge less the insulator's, and that for electrons is the insulator's conduction edge less the channel's. By our own rule, the glass's valence edge passes over one filled level for every 20 anions, which in oxides usually puts it 0.2 to 0.7 eV under the highest, and with nitrogen can put it further. Its conduction edge passes over up to as many empty levels that are spread over fewer than ten atoms.", "notes_on_the_results": {"why_null": "Most of this design's stacks have no gap, so charge can cross their interfaces and pin the line-up. The mean barriers are left null, as are those of each stack with no gap."}, "run_times": ["r²SCAN and HSE06 on the channel's crystal in our DFT code (8 atoms): 279 s on 16 vCPUs (AMD EPYC).", "melt, quench and vibrations of the glass with PET-MAD, 6 runs (133 atoms): 1,193 to 2,616 s each on 4 vCPUs (AMD EPYC, Intel Xeon).", "r²SCAN relaxation of the glass in our DFT code, 4 runs (133 atoms): 79 to 290 s each on 16 vCPUs (AMD EPYC, Intel Xeon).", "levels of the glass in our DFT code, once with HSE06 and twice with dielectric-dependent PBE0, 4 runs (133 atoms): 159 to 554 s each on 16 vCPUs (AMD EPYC).", "r²SCAN relaxation of the glass in our DFT code, with no result, 2 runs: 426 to 489 s each on 16 vCPUs (AMD EPYC, Intel Xeon).", "melt and quench of the insulator on the channel with PET-MAD, 10 runs (285 atoms): 1,355 to 1,627 s each on 16 vCPUs (AMD EPYC).", "r²SCAN relaxation of the stack in our DFT code, 10 runs (285 atoms): 301 to 610 s each on 16 vCPUs (AMD EPYC, Intel Xeon)."]}